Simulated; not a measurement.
{"formula": "Ce2O(PO4)2", "space_group": "Cmce", "property": "refractive index and optical absorption", "method": {"name": "r²SCAN by independent particles, moved to HSE06's gap, without excitons, local fields, phonons or spin–orbit coupling", "program": "dft", "known_error": "In our tests on 54 crystals with direct gaps over 1.2 eV, it missed the refractive index measured below the gap by 3% on average, while Abbe numbers were about a quarter too high, and absorption near the edge was often only half the measured."}, "notes": ["Local fields, which are strong in a molecule or a molecular ion, would lower the index most along its bonds, and can halve the birefringence. r²SCAN misplaces the f levels of Ce, so the transitions from or to them are unreliable.", "The onsets share the error of HSE06's gap. In our three tests on gaps that end in an empty f level, HSE06 without spin–orbit coupling lay 0 to 1.1 eV above the measured optical gap.", "The remaining notes are on the crystal's structure and ground state.", "The gap in r²SCAN is typically 20 to 30% too narrow, by our tests."], "caution": "Some of these results are doubtful; see the notes after them.", "structure": {"cell": {"a": 7.092, "b": 9.053, "c": 12.637}, "sites": [["Ce", "8f", 0, 0.2069, 0.0698], ["P", "8f", 0, 0.1078, 0.3576], ["O", "4a", 0, 0, 0], ["O", "8f", 0, 0.0587, 0.6237], ["O", "8f", 0, 0.1404, 0.2399], ["O", "16g", 0.1695, 0.1816, 0.4148]], "relaxed_in": "r²SCAN", "starting_structure": "a guess, made by putting other elements into another crystal's structure, and relaxing or resizing it with learned potentials"}, "values": {"refractive_index_at_long_wavelengths": 1.85, "electronic_permittivity": 3.43, "refractive_index_at_589_nm": 1.93, "refractive_index_at_589_nm_by_polarisation": {"along a": 1.82, "along b": 2.03, "along c": 1.93}, "birefringence_at_long_wavelengths": 0.187, "birefringence_at_589_nm": 0.213, "abbe_number": 14, "onset_of_direct_absorption_at_1_per_μm_eV": 3.58, "onset_above_band_gap_eV": 0.05, "onset_of_direct_absorption_at_10_per_μm_eV": 3.7, "direct_absorption_at_589_nm_per_μm": 0, "efficiency_of_an_ideal_solar_cell_0.5_μm_thick_by_direct_absorption_percent": 1.0}, "ground_state": {"method": "r²SCAN", "program": "dft", "energy_above_hull_meV_per_atom": 0, "magnetic_order": "none"}, "notes_on_the_results": {"notes": ["Every transition is moved up by 1.52 eV, which makes the least direct gap 3.53 eV, as in HSE06. That is also its band gap.", "The transition across r²SCAN's least direct gap, at Γ, is weak: its Kane energy 2|p|²/m is 0.02 eV, as a mean over polarisations (0.07 along a, 0.00 along b and 0.00 along c). No transition at that point up to 3.0 eV higher has a mean Kane energy of 1 eV.", "The polarisations' onsets lie close together: their spread, from where one reaches 1 per μm to where all do, is 0.05 eV.", "Up to 11 eV, the mean ε₂, smoothed by 0.1 eV, has peaks of 4.2 at 4.0 eV, 3.5 at 5.1 eV, 2.6 at 9.2 eV and 2.9 at 9.9 eV.", "Spin–orbit coupling, which is left out, narrows the band gap by 0.09 eV, and may move the onsets by as much."]}, "run_times": {"this_property": ["HSE06 single point with band energies (26 atoms, 32 k-points, bands at 1 k-point): 2.1 min on 16 vCPUs (AMD EPYC).", "r²SCAN single point with independent-particle optics (26 atoms, 48 k-points, 24-point k-mesh for the optics, 220 bands, k·p interpolation between the k-points): 3.2 min on 4 vCPUs (Intel Xeon).", "r²SCAN single point with independent-particle optics (26 atoms, 48 k-points, 1 k-point for the optics, 87 empty bands): 64 s on 4 vCPUs (Intel Xeon).", "Together these used 51 vCPU-minutes."]}}